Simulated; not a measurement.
{"conductor": "Nb (bcc)", "space_group": "Im-3m (229)", "shape": "a free-standing (100) film", "atoms_in_the_bare_cut's_repeat": "Nb4", "nominal_thickness_nm_at_r²SCAN's_lattice": 0.66, "series": ["The (100) films of Nb (bcc)", "Conductors' bare films of about 0.7 nm in thickness"], "about": "The ballistic conductance counts the channels that are open along the current, with the atoms at rest. It's the most that this perfect periodic structure could pass, with ideal contacts, and isn't a resistivity: a real line conducts far less once it's longer than a mean free path, and roughness can scatter its surface's states most.", "method": "Plane-wave PAW DFT in VASP, in r²SCAN, PBEsol and RPBE, at 450 eV, with the datasets Nb_pv, about 15 Å of vacuum and no dipole correction. The structure is r²SCAN's, and in PBEsol and RPBE it's scaled evenly to that method's own bulk volume, without being relaxed again. The self-consistent run, which gives the work function, has a Gaussian smearing of 0.06 eV, and k-points that span 60 Å or more. In its fixed potential we took the bands and their slopes at 801 k-points in r²SCAN, on a mesh that is 3 times as fine near the Fermi level. Our own script then continued each level linearly across its cell of that mesh, found the chemical potential at 300 K, and averaged the number of open channels over the electrons' energies. The bulk's values are calculated likewise, along the same direction. The nominal thickness is that of a layer that holds the conductor's atoms at the bulk's mean volume for an atom. The excess energy is at 0 K, over as much of the bulk crystal as its atoms make. 1 fΩ m² is 10⁻¹⁵ Ω m², and one quantum is 77.5 µS.", "structure_found_by": "It's a flat cut through the crystal. It keeps r²SCAN's bulk lattice along its plane, in the shortest repeat. PBEsol relaxed all its atoms, both as cut and from a shaken start with no symmetry. The shaken one ended no lower, to within 4 meV, so r²SCAN then relaxed the other. Longer repeats and other packings weren't searched, so it needn't be the lowest form, and a real film might reconstruct or break up. r²SCAN's relaxation has 0.1 eV of smearing, and k-points that span 40 Å or more. With those it also tried a start with parallel moments and one with mixed signs. The cell is 0.053 eV lower with moments, so it was relaxed again with them, and the other methods start from those. Each method's final run also started from larger moments, whose state is taken, with no further relaxation, if it's over 3 meV lower. Another magnetic order may be lower still.", "tests": "Our sums gave free electrons' exact conductance within 1% in one, two and three dimensions, but they can miscount at a node or a small gap, usually upwards, unless the mesh there is very fine. Several metals' bulk conductances are within about 1% of those that a second code, our DFT code, gave by another method, and CoSi's and CuAl2's within 3%. A finer mesh moved most tested bulks' by at most about 1%. In seven films, of Cu, Ru, Mo, NiAl, MoP, CoSi and NbAs, a cutoff of 600 eV, 5 Å more vacuum, denser k-points or a finer mesh for the bands moved r²SCAN's conductance by at most 1.1%, its excess energy by 0.4% and its work function by 0.03 eV (0.7%). ", "lab_check": "The conductance hasn't been checked against measurements. The work functions missed our check, on 24 clean faces of ten elements, in films of 1.5 nm or more, against Derry, Kern and Worth's recommended values (as arXiv:1902.07811 quotes them). On average r²SCAN's were 0.28 eV (5.9%) off, PBEsol's 0.20 eV (4.2%) and RPBE's 0.41 eV (8.7%), mostly too low, where our mark was 5%. Their changes between faces were 38 to 43% off, against a mark of 35%, though about 89% had the right sign.", "doubts": ["Some of these results are doubtful; see the notes after them."], "results": {"r²SCAN": {"ballistic_conductance_along": {"[001]": {"in_quanta_of_2e2_over_h_per_nm_of_width": 9.03, "per_area_of_the_cross_section_per_fOhm_m2": 1.05, "the_bulk's_per_fOhm_m2": 1.91, "over_the_bulk's": 0.552, "quanta_with_the_chemical_potential_shifted_by_eV": {"-0.2": 9.99, "-0.1": 9.47, "+0.1": 8.7, "+0.2": 8.74}, "percent_in_the_up_spin": 58, "conductivity_over_the_bulk's_if_all_states_had_one_lifetime": 0.412}, "[011]": {"in_quanta_of_2e2_over_h_per_nm_of_width": 9.1, "per_area_of_the_cross_section_per_fOhm_m2": 1.06, "the_bulk's_per_fOhm_m2": 1.85, "over_the_bulk's": 0.575, "quanta_with_the_chemical_potential_shifted_by_eV": {"-0.2": 10.1, "-0.1": 9.67, "+0.1": 8.51, "+0.2": 8.35}, "percent_in_the_up_spin": 56, "conductivity_over_the_bulk's_if_all_states_had_one_lifetime": 0.412}}, "density_of_states_at_the_chemical_potential_per_eV_and_atom_of_the_conductor": 1.14, "the_bulk's_density_of_states": 1.43, "work_function_eV": 3.62, "excess_energy_eV_per_atom": 0.907, "excess_energy_per_nominal_surface_J_m2": 2.64, "moments_in_the_atoms'_spheres_muB": {"least": -0.05, "most": 0.64, "sum": 1.18}}, "PBEsol": {"lengths_scaled_by": 0.9894, "ballistic_conductance_along": {"[001]": {"in_quanta_of_2e2_over_h_per_nm_of_width": 10.9, "per_area_of_the_cross_section_per_fOhm_m2": 1.29, "the_bulk's_per_fOhm_m2": 1.98, "over_the_bulk's": 0.651, "quanta_with_the_chemical_potential_shifted_by_eV": {"-0.2": 9.63, "-0.1": 10.6, "+0.1": 11.1, "+0.2": 11.2}, "percent_in_the_up_spin": 49, "conductivity_over_the_bulk's_if_all_states_had_one_lifetime": 0.374}, "[011]": {"in_quanta_of_2e2_over_h_per_nm_of_width": 10.9, "per_area_of_the_cross_section_per_fOhm_m2": 1.29, "the_bulk's_per_fOhm_m2": 1.91, "over_the_bulk's": 0.675, "quanta_with_the_chemical_potential_shifted_by_eV": {"-0.2": 9.7, "-0.1": 10.6, "+0.1": 10.9, "+0.2": 10.6}, "percent_in_the_up_spin": 49, "conductivity_over_the_bulk's_if_all_states_had_one_lifetime": 0.374}}, "density_of_states_at_the_chemical_potential_per_eV_and_atom_of_the_conductor": 1.84, "the_bulk's_density_of_states": 1.44, "work_function_eV": 3.71, "excess_energy_eV_per_atom": 0.959, "excess_energy_per_nominal_surface_J_m2": 2.85, "moments_in_the_atoms'_spheres_muB": {"least": 0.01, "most": 0.2, "sum": 0.42}}, "RPBE": {"lengths_scaled_by": 1.0061, "ballistic_conductance_along": {"[001]": {"in_quanta_of_2e2_over_h_per_nm_of_width": 9.39, "per_area_of_the_cross_section_per_fOhm_m2": 1.09, "the_bulk's_per_fOhm_m2": 1.89, "over_the_bulk's": 0.575, "quanta_with_the_chemical_potential_shifted_by_eV": {"-0.2": 10.0, "-0.1": 9.24, "+0.1": 10.8, "+0.2": 10.8}, "percent_in_the_up_spin": 56, "conductivity_over_the_bulk's_if_all_states_had_one_lifetime": 0.377}, "[011]": {"in_quanta_of_2e2_over_h_per_nm_of_width": 9.36, "per_area_of_the_cross_section_per_fOhm_m2": 1.09, "the_bulk's_per_fOhm_m2": 1.83, "over_the_bulk's": 0.592, "quanta_with_the_chemical_potential_shifted_by_eV": {"-0.2": 10.1, "-0.1": 9.48, "+0.1": 10.3, "+0.2": 10.3}, "percent_in_the_up_spin": 55, "conductivity_over_the_bulk's_if_all_states_had_one_lifetime": 0.377}}, "density_of_states_at_the_chemical_potential_per_eV_and_atom_of_the_conductor": 1.56, "the_bulk's_density_of_states": 1.55, "work_function_eV": 3.44, "excess_energy_eV_per_atom": 0.822, "excess_energy_per_nominal_surface_J_m2": 2.36, "moments_in_the_atoms'_spheres_muB": {"least": -0.01, "most": 0.44, "sum": 0.86}}, "PBEsol+SOC": {"no_result": "It's magnetic in PBEsol, and we added spin–orbit coupling only where there are no moments."}}, "agreement_on_the_conductance_per_area": {"[001]": {"range_across_methods_as_percent_of_their_mean": 20, "it_is": "below the bulk's in every method"}, "[011]": {"range_across_methods_as_percent_of_their_mean": 20, "it_is": "below the bulk's in every method"}}, "inside_the_film": {"about": "In r²SCAN. The shares of the conductance along [001] weigh each state by its projections on the atoms' spheres, which favour d orbitals.", "layers": 4, "spacings_of_the_top_layers_in_the_bulk_and_here_A": [[1.66, 1.494], [1.66, 1.668], [1.66, 1.494]], "percent_of_the_conductance_by_layer_from_the_top": [["Nb", 33.0], ["Nb", 17.0], ["Nb", 17.0], ["Nb", 33.0]]}, "structure_in_r²SCAN": {"repeat_A": [[3.3199, 0.0, 0.0], [0.0, 3.3199, 0.0]], "currents'_directions": {"[001]": [1.0, 0.0, 0.0], "[011]": [0.707, -0.707, 0.0]}, "atoms_A": [["Nb", 1.66, 1.66, 7.672], ["Nb", 0.0, 0.0, 9.166], ["Nb", 1.66, 1.66, 10.834], ["Nb", 0.0, 0.0, 12.328]], "their_moments_muB": [0.6, -0.06, -0.06, 0.6]}, "notes_on_the_results": {"doubts": ["It has moments in r²SCAN, unlike the bulk in these runs. r²SCAN tends to overestimate a metal's moments, so they may be too large or spurious.", "The methods differ by over half on the largest moment, which is part of their spread."]}, "run_times": ["r²SCAN relaxation of a bulk crystal, in VASP, 2 runs (1 atoms): 17 to 34 s each on 16 vCPUs (AMD EPYC).", "r²SCAN bands of a bulk crystal, in VASP (1 atoms): 292 s on 16 vCPUs (Intel Xeon).", "PBEsol relaxation of a bulk crystal, in VASP, 2 runs (1 atoms): 4 to 11 s each on 16 vCPUs (AMD EPYC).", "PBEsol bands of a bulk crystal, in VASP (1 atoms): 96 s on 16 vCPUs (AMD EPYC).", "RPBE relaxation of a bulk crystal, in VASP, 2 runs (1 atoms): 6 to 15 s each on 16 vCPUs (AMD EPYC, Intel Xeon).", "RPBE bands of a bulk crystal, in VASP (1 atoms): 129 s on 16 vCPUs (AMD EPYC).", "PBEsol bands with spin–orbit coupling of a bulk crystal, in VASP (1 atoms): 426 s on 16 vCPUs (AMD EPYC).", "PBEsol relaxation of a film, in VASP, 2 runs (4 atoms): 51 to 128 s each on 16 vCPUs (AMD EPYC, Intel Xeon).", "r²SCAN relaxation of a film, in VASP, 2 runs (4 atoms): 119 to 229 s each on 16 vCPUs (Intel Xeon).", "r²SCAN single point of a film, in VASP, 3 runs (4 atoms): 268 to 327 s each on 16 vCPUs (AMD EPYC, Intel Xeon).", "r²SCAN bands of a film, in VASP (4 atoms): 3,429 s on 16 vCPUs (AMD EPYC).", "r²SCAN single point of a bulk crystal, in VASP (1 atoms): 32 s on 16 vCPUs (AMD EPYC).", "PBEsol bands of a film, in VASP (4 atoms): 1,789 s on 16 vCPUs (Intel Xeon).", "PBEsol single point of a film, in VASP (4 atoms): 96 s on 16 vCPUs (AMD EPYC).", "PBEsol single point of a bulk crystal, in VASP (1 atoms): 16 s on 16 vCPUs (AMD EPYC).", "RPBE bands of a film, in VASP (4 atoms): 1,725 s on 16 vCPUs (Intel Xeon).", "RPBE single point of a film, in VASP (4 atoms): 133 s on 16 vCPUs (AMD EPYC).", "RPBE single point of a bulk crystal, in VASP (1 atoms): 17 s on 16 vCPUs (AMD EPYC)."]}